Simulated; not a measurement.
{"formula": "GeIrO4", "space_group": "Cmmm", "property": "orbital make-up of the electronic states", "method": {"name": "r²SCAN, with Löwdin's projections of the states", "program": "our DFT code", "known_error": "In our tests on 61 crystals, our DFT code and VASP agreed within 0.05 eV on a centre and 1 point on a share nine times in ten, but another choice of orbitals often changes a share by 10 to 60% of itself, and typically moves a centre by 0.1 eV, or by 0.3 for an early metal's d and 0.7 for a metal's p."}, "notes": ["Our DFT code projects the states on free atoms' orbitals, made orthogonal by Löwdin's method, and our own script averages over energy, so counts and shares are approximate.", "A shell's centre is the mean energy of the middle 80% of its filled states, over all its element's atoms, and its marks are the means around their 10% and 90% points. Its count includes its share of the bonds, so a formally empty shell has one too.", "What a shell has below the lowest energy that is counted, as in the 2s bands of N, O and F, is left out, so its count can be short.", "Energies are from the Fermi level, and states are counted down to −12 eV, or −17 for Ge 4s. A shell may have gaps between its marks, so its centre is a mean and needn't be a level. Weight in a distant band can pull a mark far out, and the centre too.", "Densities of states are of both spins, and are converged to about 5%, except beside narrow peaks and in dips. Those at the Fermi level are averaged over about 0.1 eV, so beside a steep edge they take in its tail.", "The rest of the states lies in shells that aren't named, such as most elements' outer s, or in no orbital, as between the atoms. Most metals' empty p shells aren't projected on, so their neighbours' counts and shares take in part of that weight.", "These states are calculated without spin–orbit coupling, which would split Ir 5d.", "The remaining notes are on the crystal's structure and ground state.", "Without a U, r²SCAN can turn an insulating oxide or halide with moments into a metal.", "The magnetic orders were compared without spin–orbit coupling, which is strong on Ir, and can change which is lowest.", "r²SCAN can give a metal moments that are too large, or that the real one lacks, and can choose the wrong order."], "caution": "The crystal's structure or ground state is in some doubt; see the notes after the results.", "structure": {"cell": {"a": 6.296, "b": 6.34, "c": 3.033}, "sites": [["Ge", "2a", 0, 0, 0], ["Ir", "2c", 0.5, 0, 0.5], ["O", "4g", 0.2986, 0, 0], ["O", "4j", 0, 0.1868, 0.5]], "relaxed_in": "r²SCAN", "starting_structure": "a calculated one from the Open Quantum Materials Database"}, "values": {"filled_shells": {"Ge 4s": {"electrons_per_atom": 0.6, "centre_eV": -9.59, "lower_mark_eV": -10.7, "upper_mark_eV": -4.1}, "Ge 4p": {"electrons_per_atom": 0.9, "centre_eV": -6.68, "lower_mark_eV": -8.5, "upper_mark_eV": -3.2}, "Ir 5d": {"electrons_per_atom": 6.7, "centre_eV": -3.43, "lower_mark_eV": -7.9, "upper_mark_eV": -0.5}, "O 2p": {"electrons_per_atom": 4.9, "centre_eV": -5.02, "lower_mark_eV": -8.5, "upper_mark_eV": -2.1}}, "states_at_the_fermi_level_per_eV_per_atom": 0.24, "mean_states_per_eV_per_atom_in_ranges_from_the_fermi_level": {"−1.5 to 0 eV": 0.5, "−0.3 to 0 eV": 0.42, "0 to 0.3 eV": 0.19, "0 to 1.5 eV": 0.11}, "shares_at_the_fermi_level_percent": {"Ir 5d": 55, "O 2p": 42, "Ge 4p": 1, "Ge 4s": 1, "the rest": 1}, "states_at_the_fermi_level_per_eV_per_atom_of_its_element": {"Ge 4s": 0.009, "Ge 4p": 0.013, "Ir 5d": 0.8, "O 2p": 0.15}}, "ground_state": {"method": "r²SCAN", "program": "our DFT code", "energy_above_hull_meV_per_atom": 99, "magnetic_order": "antiferromagnetic", "kind_of_order_is_decided_in_this_method": false}, "notes_on_the_results": {"notes": ["Within 1.5 eV of the Fermi level the density of states, per eV and atom and averaged over about 0.1 eV, is highest (0.78) at −1.10 eV. It stays above half of that from −1.33 to −0.58 eV. Within 1.5 eV of the Fermi level it is lowest (0.007) at +1.15 eV.", "The remaining notes are on the crystal's structure and ground state.", "The magnetic order is undecided, since the lowest states are too close to rank with confidence.", "Spin–orbit coupling takes the ground state's density of states at the Fermi level from 0.24 to 0.31 per eV per atom."]}, "run_times": {"this_property": ["Our DFT code, r²SCAN single point with density of states (12 atoms, 384 k-points, 2,640-point k-mesh for the density of states, spin-polarised): 42 s on 16 vCPUs (AMD EPYC)."]}}